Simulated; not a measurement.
{"formula": "La2SeF4", "space_group": "R-3m", "property": "effective masses", "method": {"name": "r²SCAN without spin–orbit coupling or phonons, as the bare bands' conductivity masses, averaged over each edge's carriers at 300 K", "program": "The DFT code and BoltzTraP2 26.3.1"}, "notes": ["A carrier's mass is the harmonic mean over directions.", "The distance to the next band is the least at one k-point, among the states within 0.1 eV of the edge.", "A density-of-states mass gives the effective density of states at 300 K, and can lie under the conductivity mass where a band isn't parabolic.", "Spin–orbit coupling splits a degenerate valence top, and can make the holes' density-of-states mass lighter.", "Values are capped at 50 mₑ. A heavier mass is only rough, and the interpolation's noise can make it far too light.", "Coordinates of k are in the reciprocal axes of the conventional cell.", "The remaining notes are on the crystal's structure and ground state.", "The gap of a halide in r²SCAN is typically 25 to 35% too narrow, by our tests."], "caution": "Some of these results are doubtful; see the notes after them.", "structure": {"cell": {"a": 4.186, "c": 23.311}, "sites": [["La", "6c", 0, 0, 0.2429], ["Se", "3a", 0, 0, 0], ["F", "6c", 0, 0, 0.1389], ["F", "6c", 0, 0, 0.4317]], "relaxed_in": "r²SCAN", "starting_structure": "a calculated one, made by putting other elements into a structure from the Materials Project or the Crystallography Open Database and relaxing it with the learned potential PET-OMat"}, "values": {"electron_mass_mₑ": 5.0, "electron_masses_by_direction_mₑ": {"in the ab plane": 3.9, "along c": 13}, "electron_density_of_states_mass_mₑ": 4.3, "effective_density_of_conduction_states_at_300_K_per_cm3": 2.2e+20, "conduction_bottom_at": "zone-boundary point k = (0, 0, 1.5)", "distance_to_the_next_conduction_band_eV": 0.14, "hole_mass_mₑ": 1.5, "hole_masses_by_direction_mₑ": {"in the ab plane": 1.0, "along c": "over 50"}, "hole_density_of_states_mass_mₑ": 4.2, "effective_density_of_valence_states_at_300_K_per_cm3": 2.2e+20, "valence_top_at": "zone-boundary point k = (0, 0, 1.5)", "distance_to_the_next_valence_band_eV": 0.0}, "ground_state": {"method": "r²SCAN", "program": "dft", "energy_above_hull_meV_per_atom": 0, "magnetic_order": "none"}, "notes_on_the_results": {"notes": ["Holes, whose edge lies at the zone-boundary point k = (0, 0, 1.5): 1.00 mₑ in the ab plane and 180 along c, with a harmonic mean of 1.49. Their density-of-states mass, with all bands and valleys, is 4.23 mₑ. Two bands meet at the edge."], "on_the_method": {"known_error": "We have no test on bands as narrow as its electrons', whose masses depend strongly on the functional, and whose real carriers often hop as small polarons, while in our tests the holes' masses of nine semiconductors were 13% off HSE06's."}}, "run_times": {"this_property": ["r²SCAN single point with band energies, 3 runs (7 atoms, 100 k-points): from 6 s (bands at 58 k-points) to 9 s (bands at 171 k-points) on 4 vCPUs (AMD EPYC), summing to 23 s.", "r²SCAN single point with band energies, 2 runs (7 atoms, 100 k-points, bands at 320 k-points): 7 to 8 s each on 16 vCPUs (AMD EPYC).", "BoltzTraP2, band interpolation and Boltzmann transport (7 atoms, 13 bands, 332 irreducible k-points): 13 s on 4 vCPUs (AMD EPYC).", "Together these used 6.4 vCPU-minutes."]}}